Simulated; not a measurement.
{"series": "A free film of rutile (P4₂/mnm) TiO2 with (100) faces, 6 layers of cations thick, in a 2×2 cell, at its crystal's own lattice, with n × (NH3 taken up) on each face of the cell", "what_changes": "the number n", "about": "These values are gathered from the members' own records, and the series may have further members that aren't given here. A pair of members is compared in the methods that have both. The methods disagree on it if two put it in opposite orders, each by more than any stated margin, and it's otherwise too close to tell if one is within that margin. Signs are counted likewise. A percentage is null where the mean size is within the margin. Agreement between methods doesn't show that they're right.", "quantities": [{"quantity": "the mean surface energy of its two faces, against free NH3 at 0 K, in J/m²", "methods_and_checks": ["Single points, in VASP unless another code is named, on r²SCAN+rVV10 structures that the learned potential PET-MAD searched, at 0 K with static nuclei. One-shot HSE06 is HSE06's energy and levels on r²SCAN+rVV10's orbitals, without self-consistency. r²SCAN+rVV10's adsorption energies of water, with no vibrations, against 10 heats measured on oxides' powders: 39% off on average (our mark is 25%), and 10 are too large in size; the changes between them are 59% off (mark 50%), and 26 of 33 go the right way. This missed our marks. r²SCAN+rVV10's adsorption energies of water and ammonia, with no vibrations, against 6 from thermal desorption off single faces of TiO2 and MgO: 24% off on average (our mark is 25%), and 5 are too large in size; the changes between them are 40% off (mark 50%), and 6 of 6 go the right way. This met our marks. r²SCAN+rVV10's surface energies with water, against 7 measured on powders: 62% off on average (our mark is 25%), and 0 are too large in size; the changes between them are 92% off (mark 50%), and 13 of 17 go the right way. This missed our marks. A search with twice the effort, from another seed, found a lower form, by over 0.02 J/m², in 3 of 34 films with an ending or moved ions that keep their phase. The largest gain was 0.09 J/m², or 8% of their mean surface energy. The records give the forms so found, but a film with no such start may have missed as much."], "members": [{"member": "n = 1", "r²SCAN+rVV10": 0.734, "r²SCAN": 0.542, "PBEsol": 0.439, "LDA": 0.583, "one-shot HSE06": 0.427}, {"member": "n = 3", "r²SCAN+rVV10": 0.124, "r²SCAN": 0.05, "PBEsol": -0.056, "LDA": -0.177, "one-shot HSE06": 0.059}], "agreement": {"margin": 0.02, "all methods": {"on_each_member's_sign": {"agree": 1, "disagree": 1}, "on_each_pair's_order": {"agree": 1, "disagree": 0}}, "r²SCAN against r²SCAN+rVV10": {"on_each_member's_sign": {"agree": 2, "disagree": 0}, "on_each_pair's_order": {"agree": 1, "disagree": 0}, "mean_difference": -0.133, "mean_absolute_difference_as_percent_of_the_mean_size": 31.0, "mean_absolute_difference_in_changes_between_members_as_percent_of_their_mean_size": 19.3}, "PBEsol against r²SCAN+rVV10": {"on_each_member's_sign": {"agree": 1, "disagree": 1}, "on_each_pair's_order": {"agree": 1, "disagree": 0}, "mean_difference": -0.237, "mean_absolute_difference_as_percent_of_the_mean_size": 55.4, "mean_absolute_difference_in_changes_between_members_as_percent_of_their_mean_size": 18.9}, "LDA against r²SCAN+rVV10": {"on_each_member's_sign": {"agree": 1, "disagree": 1}, "on_each_pair's_order": {"agree": 1, "disagree": 0}, "mean_difference": -0.226, "mean_absolute_difference_as_percent_of_the_mean_size": 52.7, "mean_absolute_difference_in_changes_between_members_as_percent_of_their_mean_size": 24.6}, "one-shot HSE06 against r²SCAN+rVV10": {"on_each_member's_sign": {"agree": 2, "disagree": 0}, "on_each_pair's_order": {"agree": 1, "disagree": 0}, "mean_difference": -0.186, "mean_absolute_difference_as_percent_of_the_mean_size": 43.4, "mean_absolute_difference_in_changes_between_members_as_percent_of_their_mean_size": 39.7}}}, {"quantity": "the film's energy over the compound's usual crystal, against free NH3 at 0 K, in meV per cation", "methods_and_checks": ["Single points, in VASP unless another code is named, on r²SCAN+rVV10 structures that the learned potential PET-MAD searched, at 0 K with static nuclei. One-shot HSE06 is HSE06's energy and levels on r²SCAN+rVV10's orbitals, without self-consistency. r²SCAN+rVV10's adsorption energies of water, with no vibrations, against 10 heats measured on oxides' powders: 39% off on average (our mark is 25%), and 10 are too large in size; the changes between them are 59% off (mark 50%), and 26 of 33 go the right way. This missed our marks. r²SCAN+rVV10's adsorption energies of water and ammonia, with no vibrations, against 6 from thermal desorption off single faces of TiO2 and MgO: 24% off on average (our mark is 25%), and 5 are too large in size; the changes between them are 40% off (mark 50%), and 6 of 6 go the right way. This met our marks. r²SCAN+rVV10's surface energies with water, against 7 measured on powders: 62% off on average (our mark is 25%), and 0 are too large in size; the changes between them are 92% off (mark 50%), and 13 of 17 go the right way. This missed our marks. A search with twice the effort, from another seed, found a lower form, by over 0.02 J/m², in 3 of 34 films with an ending or moved ions that keep their phase. The largest gain was 0.09 J/m², or 8% of their mean surface energy. The records give the forms so found, but a film with no such start may have missed as much."], "members": [{"member": "n = 1", "r²SCAN+rVV10": 206.4, "r²SCAN": 152.4, "PBEsol": 123.5, "LDA": 163.9, "one-shot HSE06": 120.2}, {"member": "n = 3", "r²SCAN+rVV10": 34.9, "r²SCAN": 14.1, "PBEsol": -15.7, "LDA": -49.9, "one-shot HSE06": 16.6}], "agreement": {"margin": 3.0, "all methods": {"on_each_member's_sign": {"agree": 1, "disagree": 1}, "on_each_pair's_order": {"agree": 1, "disagree": 0}}, "r²SCAN against r²SCAN+rVV10": {"on_each_member's_sign": {"agree": 2, "disagree": 0}, "on_each_pair's_order": {"agree": 1, "disagree": 0}, "mean_difference": -37.4, "mean_absolute_difference_as_percent_of_the_mean_size": 31.0, "mean_absolute_difference_in_changes_between_members_as_percent_of_their_mean_size": 19.4}, "PBEsol against r²SCAN+rVV10": {"on_each_member's_sign": {"agree": 1, "disagree": 1}, "on_each_pair's_order": {"agree": 1, "disagree": 0}, "mean_difference": -66.8, "mean_absolute_difference_as_percent_of_the_mean_size": 55.3, "mean_absolute_difference_in_changes_between_members_as_percent_of_their_mean_size": 18.8}, "LDA against r²SCAN+rVV10": {"on_each_member's_sign": {"agree": 1, "disagree": 1}, "on_each_pair's_order": {"agree": 1, "disagree": 0}, "mean_difference": -63.6, "mean_absolute_difference_as_percent_of_the_mean_size": 52.8, "mean_absolute_difference_in_changes_between_members_as_percent_of_their_mean_size": 24.7}, "one-shot HSE06 against r²SCAN+rVV10": {"on_each_member's_sign": {"agree": 2, "disagree": 0}, "on_each_pair's_order": {"agree": 1, "disagree": 0}, "mean_difference": -52.2, "mean_absolute_difference_as_percent_of_the_mean_size": 43.3, "mean_absolute_difference_in_changes_between_members_as_percent_of_their_mean_size": 39.6}}}, {"quantity": "the film's gap, in eV", "methods_and_checks": ["Single points, in VASP unless another code is named, on r²SCAN+rVV10 structures that the learned potential PET-MAD searched, at 0 K with static nuclei. One-shot HSE06 is HSE06's energy and levels on r²SCAN+rVV10's orbitals, without self-consistency. The crystals' ionisation energies in HSE06, one-shot or self-consistent, against 9 from photoemission on oxides and GaN: 7% off on average (our mark is 10%), and 3 are too large in size; the changes between them are 71% off (mark 50%), and 24 of 27 go the right way. This missed our marks. A search with twice the effort, from another seed, found a lower form, by over 0.02 J/m², in 3 of 34 films with an ending or moved ions that keep their phase. The largest gain was 0.09 J/m², or 8% of their mean surface energy. The records give the forms so found, but a film with no such start may have missed as much. With hydrogen on the faces, the levels depend on which of several nearly tied arrangements is lowest. In 33 of our first 94 watered films with several forms, those within 0.1 eV of each other differed by over 0.5 eV in the vacuum's step, and by up to 1.9 eV, or 30% of an ionisation energy. One-shot gaps are wider than self-consistent ones by 10% in TiO2, 32% in CeO2, and within 5% of them in our other compounds that had both."], "members": [{"member": "n = 1", "r²SCAN+rVV10": 2.55, "one-shot HSE06": 4.16}, {"member": "n = 3", "r²SCAN+rVV10": 2.52, "one-shot HSE06": 4.13}], "agreement": {"margin": 0.05, "one-shot HSE06 against r²SCAN+rVV10": {"on_each_member's_sign": {"agree": 2, "disagree": 0}, "on_each_pair's_order": {"agree": 0, "disagree": 0, "too_close_to_tell": 1}, "mean_difference": 1.61, "mean_absolute_difference_as_percent_of_the_mean_size": 63.5, "mean_absolute_difference_in_changes_between_members_as_percent_of_their_mean_size": null}}}, {"quantity": "the crystal's ionisation energy through the film's faces, as their mean, in eV", "methods_and_checks": ["Single points, in VASP unless another code is named, on r²SCAN+rVV10 structures that the learned potential PET-MAD searched, at 0 K with static nuclei. One-shot HSE06 is HSE06's energy and levels on r²SCAN+rVV10's orbitals, without self-consistency. The crystals' ionisation energies in HSE06, one-shot or self-consistent, against 9 from photoemission on oxides and GaN: 7% off on average (our mark is 10%), and 3 are too large in size; the changes between them are 71% off (mark 50%), and 24 of 27 go the right way. This missed our marks. A search with twice the effort, from another seed, found a lower form, by over 0.02 J/m², in 3 of 34 films with an ending or moved ions that keep their phase. The largest gain was 0.09 J/m², or 8% of their mean surface energy. The records give the forms so found, but a film with no such start may have missed as much. With hydrogen on the faces, the levels depend on which of several nearly tied arrangements is lowest. In 33 of our first 94 watered films with several forms, those within 0.1 eV of each other differed by over 0.5 eV in the vacuum's step, and by up to 1.9 eV, or 30% of an ionisation energy. One-shot gaps are wider than self-consistent ones by 10% in TiO2, 32% in CeO2, and within 5% of them in our other compounds that had both."], "members": [{"member": "n = 1", "r²SCAN+rVV10": 6.47, "one-shot HSE06": 7.16}, {"member": "n = 3", "r²SCAN+rVV10": 4.84, "one-shot HSE06": 5.52}], "agreement": {"margin": 0.05, "one-shot HSE06 against r²SCAN+rVV10": {"on_each_member's_sign": {"agree": 2, "disagree": 0}, "on_each_pair's_order": {"agree": 1, "disagree": 0}, "mean_difference": 0.685, "mean_absolute_difference_as_percent_of_the_mean_size": 12.1, "mean_absolute_difference_in_changes_between_members_as_percent_of_their_mean_size": 0.6}}}, {"quantity": "the energy of the change from the bare film, against free NH3 at 0 K, in eV for each (NH3 taken up)", "methods_and_checks": ["Single points, in VASP unless another code is named, on r²SCAN+rVV10 structures that the learned potential PET-MAD searched, at 0 K with static nuclei. One-shot HSE06 is HSE06's energy and levels on r²SCAN+rVV10's orbitals, without self-consistency. r²SCAN+rVV10's adsorption energies of water, with no vibrations, against 10 heats measured on oxides' powders: 39% off on average (our mark is 25%), and 10 are too large in size; the changes between them are 59% off (mark 50%), and 26 of 33 go the right way. This missed our marks. r²SCAN+rVV10's adsorption energies of water and ammonia, with no vibrations, against 6 from thermal desorption off single faces of TiO2 and MgO: 24% off on average (our mark is 25%), and 5 are too large in size; the changes between them are 40% off (mark 50%), and 6 of 6 go the right way. This met our marks. r²SCAN+rVV10's surface energies with water, against 7 measured on powders: 62% off on average (our mark is 25%), and 0 are too large in size; the changes between them are 92% off (mark 50%), and 13 of 17 go the right way. This missed our marks. A search with twice the effort, from another seed, found a lower form, by over 0.02 J/m², in 3 of 34 films with an ending or moved ions that keep their phase. The largest gain was 0.09 J/m², or 8% of their mean surface energy. The records give the forms so found, but a film with no such start may have missed as much."], "members": [{"member": "n = 1", "r²SCAN+rVV10": -1.452, "r²SCAN": -1.278, "PBEsol": -1.264, "LDA": -1.655, "one-shot HSE06": -1.096}, {"member": "n = 3", "r²SCAN+rVV10": -1.17, "r²SCAN": -0.979, "PBEsol": -0.978, "LDA": -1.407, "one-shot HSE06": -0.78}], "agreement": {"margin": 0.03, "all methods": {"on_each_member's_sign": {"agree": 2, "disagree": 0}, "on_each_pair's_order": {"agree": 1, "disagree": 0}}, "r²SCAN against r²SCAN+rVV10": {"on_each_member's_sign": {"agree": 2, "disagree": 0}, "on_each_pair's_order": {"agree": 1, "disagree": 0}, "mean_difference": 0.182, "mean_absolute_difference_as_percent_of_the_mean_size": 13.9, "mean_absolute_difference_in_changes_between_members_as_percent_of_their_mean_size": 6.0}, "PBEsol against r²SCAN+rVV10": {"on_each_member's_sign": {"agree": 2, "disagree": 0}, "on_each_pair's_order": {"agree": 1, "disagree": 0}, "mean_difference": 0.19, "mean_absolute_difference_as_percent_of_the_mean_size": 14.5, "mean_absolute_difference_in_changes_between_members_as_percent_of_their_mean_size": 1.4}, "LDA against r²SCAN+rVV10": {"on_each_member's_sign": {"agree": 2, "disagree": 0}, "on_each_pair's_order": {"agree": 1, "disagree": 0}, "mean_difference": -0.22, "mean_absolute_difference_as_percent_of_the_mean_size": 16.8, "mean_absolute_difference_in_changes_between_members_as_percent_of_their_mean_size": 12.1}, "one-shot HSE06 against r²SCAN+rVV10": {"on_each_member's_sign": {"agree": 2, "disagree": 0}, "on_each_pair's_order": {"agree": 1, "disagree": 0}, "mean_difference": 0.373, "mean_absolute_difference_as_percent_of_the_mean_size": 28.5, "mean_absolute_difference_in_changes_between_members_as_percent_of_their_mean_size": 12.1}}}, {"quantity": "the mean surface stress, in N/m", "methods_and_checks": ["Single points, in VASP unless another code is named, on r²SCAN+rVV10 structures that the learned potential PET-MAD searched, at 0 K with static nuclei. One-shot HSE06 is HSE06's energy and levels on r²SCAN+rVV10's orbitals, without self-consistency. It hasn't been checked against measurements. A search with twice the effort, from another seed, found a lower form, by over 0.02 J/m², in 3 of 34 films with an ending or moved ions that keep their phase. The largest gain was 0.09 J/m², or 8% of their mean surface energy. The records give the forms so found, but a film with no such start may have missed as much."], "members": [{"member": "n = 1", "r²SCAN+rVV10": 0.17}, {"member": "n = 3", "r²SCAN+rVV10": -0.57}]}]}